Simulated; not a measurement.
{"formula": "Mg3H5F", "space_group": "P2/m", "property": "refractive index and optical absorption", "method": {"name": "r²SCAN by independent particles, moved to HSE06's gap, without excitons, local fields, phonons or spin–orbit coupling", "program": "dft", "known_error": "In our tests on 54 crystals with direct gaps over 1.2 eV, it missed the refractive index measured below the gap by 3% on average, while Abbe numbers were about a quarter too high, and absorption near the edge was often only half the measured."}, "notes": ["The onsets rest on HSE06's gap, which is too narrow in such halides, and leave out excitons, which lower a real edge and so take back part of that error. In our tests on five, that gap lay from 1.5 eV under the measured edge of absorption to 0.3 above it.", "Coordinates of k are in the reciprocal axes of the conventional cell.", "The remaining notes are on the crystal's structure and ground state.", "The gap in r²SCAN is typically 20 to 30% too narrow, by our tests."], "structure": {"cell": {"a": 4.519, "b": 3.006, "c": 13.54, "beta": 90.68}, "sites": [["Mg", "1a", 0, 0, 0], ["Mg", "1h", 0.5, 0.5, 0.5], ["Mg", "2m", 0.0069, 0, 0.6653], ["Mg", "2n", 0.494, 0.5, 0.8355], ["H", "2m", 0.2977, 0, 0.4371], ["H", "2m", 0.3024, 0, 0.7694], ["H", "2m", 0.3134, 0, 0.0982], ["H", "2n", 0.1879, 0.5, 0.9338], ["H", "2n", 0.2035, 0.5, 0.6018], ["F", "2n", 0.1983, 0.5, 0.2677]], "relaxed_in": "r²SCAN", "starting_structure": "a calculated one from the Alexandria database"}, "values": {"refractive_index_at_long_wavelengths": 1.74, "electronic_permittivity": 3.03, "refractive_index_at_589_nm": 1.78, "refractive_index_at_589_nm_by_polarisation": {"at 43° from c": 1.74, "at 44° from a": 1.79, "along b": 1.8}, "birefringence_at_long_wavelengths": 0.051, "birefringence_at_589_nm": 0.056, "abbe_number": 29, "onset_of_direct_absorption_at_1_per_μm_eV": 6.0, "onset_above_band_gap_eV": 0.85, "onset_of_direct_absorption_at_10_per_μm_eV": 6.2, "direct_absorption_at_589_nm_per_μm": 0, "efficiency_of_an_ideal_solar_cell_0.5_μm_thick_by_direct_absorption_percent": 0.0}, "ground_state": {"method": "r²SCAN", "program": "dft", "energy_above_hull_meV_per_atom": 11, "magnetic_order": "none"}, "notes_on_the_results": {"notes": ["Every transition is moved up by 0.54 eV, which makes the least direct gap 5.91 eV, as in HSE06. The band gap in HSE06 is 5.15 eV, and without phonons nothing is absorbed between the two.", "The transition across r²SCAN's least direct gap, at a point near k = (0.36, 0.5, 0), is weak: its Kane energy 2|p|²/m is 0.10 eV, as a mean over polarisations. The first transition at that point whose mean Kane energy is 1 eV or more lies 0.15 eV higher.", "Some polarisation reaches 1 per μm at 5.99 eV, and at 6.07 eV all of them do, a spread of 0.08 eV. The first polarisation lies along b and the last at 36° from a, 90° apart.", "Up to 13 eV, the mean ε₂, smoothed by 0.1 eV, has a peak of 7.8 at 7.6 eV."]}, "run_times": {"this_property": ["HSE06 single point with band energies (18 atoms, 24 k-points, bands at 6 k-points): 11 s on 16 vCPUs (Intel Xeon).", "r²SCAN single point with independent-particle optics (18 atoms, 80 k-points, 20-point k-mesh for the optics, 87 bands, k·p interpolation between the k-points): 58 s on 4 vCPUs (Intel Xeon).", "r²SCAN single point with independent-particle optics (18 atoms, 80 k-points, 1 k-point for the optics, 31 empty bands): 16 s on 4 vCPUs (Intel Xeon).", "Together these used 7.9 vCPU-minutes."]}}